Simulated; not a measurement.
{"step": "H in the O vacancy → the vacancy + H on a nearby anion, in a cell of charge +1", "site": "a vacancy of O", "place": "5.5 Å into the amorphous HfO₂ from interface 2, amorphous InGaZn₄O₇ over amorphous HfO₂", "stack": "amorphous HfO₂ on amorphous InGaZn₄O₇", "series": ["the reactions of one O vacancy (at O72, a vacancy of O) in a stack of amorphous HfO₂ on amorphous InGaZn₄O₇, by the reagent", "the step H in the O vacancy → the vacancy + H on a nearby anion, in a cell of charge +1, at the O vacancy of amorphous HfO₂ in a stack of amorphous HfO₂ on amorphous InGaZn₄O₇, by its depth at interface 2, amorphous InGaZn₄O₇ over amorphous HfO₂"], "model": "The clean cell has 263 atoms and is 11.0 × 11.0 Å in the plane. It repeats 14 Å of amorphous InGaZn₄O₇ and 12 Å of amorphous HfO₂, with no vacuum. The periodic stack has 14 Å of amorphous InGaZn₄O₇ and 12 Å of amorphous HfO₂, with two abrupt interfaces and no hydrogen. Both glasses were melted and quenched together, with walls to keep their cations from mixing, on the learned potential NEP89, and then annealed on the learned potential PET-MAD, while a restraint kept the layers from polarising along the normal. This one was chosen from 10 that r²SCAN relaxed, by their energies, gaps, built-in fields and odd coordinations. r²SCAN aged it by keeping whichever of 560 local disturbances lowered it, and relaxed its atoms and its period at a fixed area. It is one model of many possible local structures.", "method": "Plane-wave PAW DFT in our DFT code, with waves that fade out about a cutoff of 510 eV and end at 561, the one k-point (¼, ¼, ¼) and 0.01 eV of Gaussian smearing. A model of springs sketched routes for this step, with its possible partners and the sides from which they meet. A learned potential followed those, and proposed 4 routes. The meta-GGA r²SCAN took a single point at each one's top, and relaxed the ends of the lowest 3, with all atoms free in a fixed lattice. It ran a climbing-image nudged elastic band of five inner images on 2 of them, and the one with about the lowest top is given, with a preference for the named bonds and for low ends. That path dipped under an end, so it was run again from the dip. The screened hybrid HSE06 then relaxed that route's ends and band again. The values in the double range-separated hybrid HISS are single points on HSE06's structures. A charge's periodic images are removed by this study's own solution of Komsa and Pasquarello's model for layered dielectrics. A band edge is the bulk's in the same functional, lined up by the potential in its layer. Every functional's start, top and end were solved with a search for lower electronic states. This is one step at one site of one model, and another mechanism can be lower. The energies have no vibrations, tunnelling or temperature.", "known_errors": "Against 10 measured activation energies of H₂'s reaction with dangling bonds and of the H's loss, with zero-point terms, HSE06 was 0.35 eV off on average (16% of their size). That missed our marks, but beat predicting no change between like cases. The others' mean misses were: HISS 0.36 eV (17%), r²SCAN 0.39 eV (18%). At the Si and Ge of a channel, its barriers counted from H₂ in the gas were on average 0.33 eV too low (21%), and its energies to free an H atom 0.48 eV too high (18%). Some of the measured barriers count from H₂ dissolved in the oxide, which could move that first error by 0.1 eV (6%) either way. Those are all in Si, SiGe, SiC or SiO₂, and no other material's, passivant's or step's energy was checked. In 162 cases drawn at random, a wider search from another seed found a top over 0.1 eV lower in r²SCAN for 11, by up to 1.05 eV (65% of its barrier). In 124 cases, VASP's r²SCAN barrier on the same structures differed by 0.01 eV on average (0.9%).", "notes": ["In HSE06 O135 has left its own site at the end, and lies 0.8 Å from the vacancy's. So the vacancy has moved, and the energies that use the end include that move.", "In HSE06 and r²SCAN an atom over 5 Å away moves by over 0.4 Å between the ends, so the energies may include a change in the stack itself.", "The two paths differ in whether Zn60–O223 and Zn60–O74 change, so some of the functionals' spread may come from that.", "In HSE06, HISS and r²SCAN the end has two electrons in the stack's own bands, or on atoms further from the site. Its energy then may depend on this thin cell, so no barrier or reaction energy uses it.", "In r²SCAN the top has an electron in the stack's own bands, or on atoms further from the site. Its energy then may depend on this thin cell, so no barrier or reaction energy uses it."], "conventions": "The reaction energy is the end's less the start's. Each is this route's own local minimum, with the reactants or the products side by side, and their lowest form can lie well under it. Atoms keep their numbers in the clean stack, but for added ones and the site's own H, which follow those, and z runs across the layers. Each near atom is given in one periodic image, so a bond may cross the cell's edge. An IAO charge is an atom's charge in our DFT code's intrinsic atomic orbitals. This thin cell's gap is wider than the bulk's, so it can hold a carrier on atoms that it would leave in a thick layer.", "bonds_in_HSE06": {"broken": ["Zn37–O210", "Zn60–O223", "O114–Hf165", "O135–Hf149", "Hf146–O212", "Hf146–H264", "Hf150–O196", "Hf164–H264", "Hf178–O237", "Hf178–H264", "Hf179–O237", "Hf181–O251", "Hf181–H264"], "formed": ["Zn60–O74", "O82–Hf152", "O135–Hf181", "O136–Hf164", "Hf146–O237", "Hf149–O227", "Hf158–O210", "Hf179–O198", "Hf181–O237", "O212–H264"]}, "barrier_eV": {"HSE06": 2.65, "HISS": 2.78}, "agreement_of_the_functionals": {"spread_of_the_barrier": "0.13 eV, or 5% of HSE06's barrier"}, "paths": {"HSE06": {"distance_along_it_angstrom": [0.0, 1.68, 3.55, 4.83, 6.36, 7.64, 8.69], "uncorrected_energy_eV": [0.0, 0.0, 2.65, 0.76, -0.04, -0.17, -0.49], "lengths_angstrom": {"Zn37–O210": [2.16, 2.13, 2.13, 2.18, 2.33, 3.05, 3.11], "Zn60–O74": [2.54, 2.46, 2.42, 2.32, 2.21, 2.21, 2.2], "Zn60–O223": [2.2, 2.23, 2.26, 2.36, 2.5, 2.51, 2.54], "O82–Hf152": [3.14, 3.02, 2.75, 2.9, 2.8, 2.9, 2.81], "O114–Hf165": [2.21, 2.16, 2.16, 2.23, 2.35, 2.97, 3.06], "O135–Hf149": [2.15, 2.31, 2.2, 2.91, 3.52, 3.59, 3.86], "O135–Hf181": [3.43, 3.84, 3.56, 3.1, 2.44, 2.33, 2.1], "O136–Hf164": [2.95, 2.94, 2.68, 2.56, 2.43, 2.46, 2.57], "Hf146–O212": [2.29, 2.31, 2.38, 2.63, 3.2, 3.28, 3.2], "Hf146–O237": [2.87, 2.41, 2.32, 2.25, 2.19, 2.17, 2.22], "Hf146–H264": [2.1, 2.05, 2.09, 2.48, 2.53, 2.53, 2.67], "Hf149–O227": [3.36, 3.49, 3.35, 3.23, 2.95, 2.67, 2.63], "Hf150–O196": [2.52, 2.42, 2.39, 2.44, 2.54, 2.85, 2.89], "Hf158–O210": [3.24, 3.26, 3.25, 3.21, 3.08, 2.39, 2.33], "Hf164–H264": [2.42, 2.08, 2.09, 2.74, 2.79, 2.74, 3.46], "Hf178–O237": [2.26, 2.29, 2.29, 2.26, 2.56, 2.82, 2.93], "Hf178–H264": [2.26, 2.71, 4.18, 4.74, 4.53, 4.61, 4.94], "Hf179–O198": [2.96, 2.24, 2.24, 2.15, 2.15, 2.17, 2.18], "Hf179–O237": [2.13, 3.01, 2.98, 3.24, 3.2, 3.12, 3.04], "Hf181–O237": [2.94, 2.2, 2.21, 2.11, 2.14, 2.14, 2.16], "Hf181–O251": [2.19, 2.95, 2.89, 2.94, 3.04, 3.11, 3.2], "Hf181–H264": [2.1, 2.05, 2.5, 2.76, 2.4, 2.4, 2.42], "O212–H264": [2.47, 2.6, 2.17, 1.79, 1.73, 1.82, 0.97]}}, "r²SCAN": {"distance_along_it_angstrom": [0.0, 1.42, 2.85, 4.13, 5.41, 6.53, 7.51], "uncorrected_energy_eV": [0.0, 0.03, 2.66, 0.26, -0.27, -0.35, -0.67], "lengths_angstrom": {"Zn37–O210": [2.17, 2.16, 2.18, 2.24, 2.43, 3.07, 3.11], "O82–Hf152": [3.15, 2.99, 2.87, 2.98, 2.83, 2.91, 2.82], "O114–Hf165": [2.22, 2.17, 2.19, 2.26, 2.39, 2.97, 3.06], "O135–Hf149": [2.15, 2.18, 2.22, 3.0, 3.53, 3.58, 3.86], "O135–Hf181": [3.42, 3.76, 3.53, 3.04, 2.45, 2.33, 2.1], "O136–Hf164": [2.95, 2.88, 2.6, 2.5, 2.44, 2.5, 2.59], "Hf146–O212": [2.29, 2.32, 2.4, 2.72, 3.24, 3.29, 3.21], "Hf146–O237": [2.89, 2.44, 2.3, 2.21, 2.2, 2.19, 2.24], "Hf146–H264": [2.09, 2.04, 2.08, 2.51, 2.54, 2.51, 2.69], "Hf149–O227": [3.35, 3.43, 3.34, 3.2, 2.91, 2.68, 2.63], "Hf150–O196": [2.55, 2.51, 2.5, 2.55, 2.61, 2.87, 2.88], "Hf158–O210": [3.25, 3.24, 3.23, 3.18, 3.0, 2.38, 2.34], "Hf164–H264": [2.43, 2.08, 2.07, 2.67, 2.78, 2.79, 3.46], "Hf178–O237": [2.26, 2.28, 2.28, 2.25, 2.58, 2.8, 2.9], "Hf178–H264": [2.26, 2.73, 4.01, 4.62, 4.54, 4.56, 4.94], "Hf179–O198": [2.9, 2.26, 2.23, 2.16, 2.16, 2.17, 2.19], "Hf179–O237": [2.14, 3.02, 3.08, 3.3, 3.21, 3.12, 3.04], "Hf181–O237": [2.94, 2.21, 2.19, 2.1, 2.14, 2.15, 2.18], "Hf181–O251": [2.25, 2.89, 2.88, 2.94, 3.05, 3.11, 3.19], "Hf181–H264": [2.09, 2.03, 2.4, 2.63, 2.41, 2.34, 2.43], "O212–H264": [2.46, 2.59, 2.19, 1.81, 1.74, 1.71, 0.97]}}}, "hydrogen's_vibrations_in_r²SCAN": {"moving_atoms_with_all_others_held": ["H264"], "harmonic_modes_per_cm": {"start": [982, 1157, 1352], "top": ["994i", 1194, 1594], "end": [732, 941, 3477]}, "zero_point_energy_to_add_eV": {"barrier": {"H": -0.044, "D": -0.031}, "reverse_barrier": {"H": -0.146, "D": -0.104}, "reaction_energy": {"H": 0.103, "D": 0.073}}}, "rates": {"about": "Estimates as (kT/h) exp(−barrier/kT), with any zero-point term above, and with no entropy or tunnelling. They are for atoms that already lie as at that end, so the supply of a reactant isn't in them. A barrier under 0.15 eV has none, nor has a path with no top between its ends, or an end that is held or that lies over a dip. The isotope ratio is from the harmonic partition functions of the modes above. An error of 0.1 eV is a factor of 18 at 125 °C, and of 6 at 400 °C.", "forward at 125 °C": {"log10_per_second": {"HSE06": -20.1, "HISS": -21.7}, "spread_in_decades": 1.6, "rate_over_that_with_D_for_every_moving_H": 1.6}, "forward at 400 °C": {"log10_per_second": {"HSE06": -6.4, "HISS": -7.3}, "spread_in_decades": 0.9, "rate_over_that_with_D_for_every_moving_H": 1.4}}, "electrons_in_HSE06": {"gap of amorphous InGaZn₄O₇, eV": 2.47, "start": {"iao_charges": {"H264": -0.28, "Hf181": 1.48, "Hf146": 1.54, "Hf164": 1.51, "Hf178": 1.47, "O212": -0.77}}, "top": {"iao_charges": {"H264": 0.21, "Hf181": 1.3, "Hf146": 1.4, "Hf164": 1.36, "Hf178": 1.47, "O212": -0.78}, "localised orbitals over the valence edge of amorphous InGaZn₄O₇": [{"eV": 2.88, "spin": "both", "filling": 1.0, "largest_shares": {"H264": 0.24, "Hf181": 0.14, "Hf146": 0.11, "Hf164": 0.1}}, {"eV": 5.48, "spin": "both", "filling": 0.0, "largest_shares": {"Hf181": 0.09, "Hf144": 0.06, "Hf165": 0.04, "Hf178": 0.04}}]}, "end": {"iao_charges": {"H264": 0.38, "Hf181": 1.54, "Hf146": 1.58, "Hf164": 1.54, "Hf178": 1.49, "O212": -0.73}}}, "ends_in_HSE06": {"start": [{"atom": "H264", "bonds_angstrom": {"Hf146": 2.097, "Hf181": 2.103, "Hf178": 2.259, "Hf164": 2.419}, "bond_angles_degrees": [99.6, 100.2, 103.3, 105.3, 113.1, 135.3]}, {"atom": "Hf181", "bonds_angstrom": {"O233": 1.991, "O258": 2.053, "O82": 2.075, "O212": 2.085, "H264": 2.103, "O251": 2.188}}, {"atom": "Hf146", "bonds_angstrom": {"O211": 2.033, "O135": 2.086, "H264": 2.097, "O133": 2.103, "O108": 2.138, "O212": 2.29, "O224": 2.414}}, {"atom": "Hf164", "bonds_angstrom": {"O218": 2.009, "O184": 2.033, "O77": 2.092, "O135": 2.11, "O219": 2.17, "O233": 2.254, "H264": 2.419}}, {"atom": "Hf178", "bonds_angstrom": {"O258": 2.052, "O205": 2.073, "O194": 2.08, "O229": 2.096, "O224": 2.103, "O237": 2.256, "H264": 2.259, "O94": 2.75}}, {"atom": "O212", "bonds_angstrom": {"Hf181": 2.085, "Hf152": 2.115, "Hf146": 2.29, "Hf144": 2.378}, "bond_angles_degrees": [88.5, 102.7, 106.2, 106.3, 121.5, 125.5]}], "end": [{"atom": "H264", "bonds_angstrom": {"O212": 0.969}}, {"atom": "Hf181", "bonds_angstrom": {"O258": 1.974, "O233": 1.99, "O82": 2.05, "O135": 2.096, "O237": 2.164, "O212": 2.236}}, {"atom": "Hf146", "bonds_angstrom": {"O211": 2.029, "O108": 2.067, "O135": 2.072, "O133": 2.081, "O224": 2.123, "O237": 2.224}}, {"atom": "Hf164", "bonds_angstrom": {"O77": 1.994, "O218": 2.022, "O184": 2.065, "O135": 2.092, "O219": 2.173, "O233": 2.472, "O136": 2.571}}, {"atom": "Hf178", "bonds_angstrom": {"O205": 1.998, "O194": 2.042, "O258": 2.043, "O229": 2.074, "O94": 2.13, "O224": 2.133}}, {"atom": "O212", "bonds_angstrom": {"H264": 0.969, "Hf144": 2.123, "Hf181": 2.236, "Hf152": 2.313}, "bond_angles_degrees": [88.6, 89.0, 91.9, 103.7, 128.4, 163.2]}]}, "near_atoms_in_HSE06_angstrom": {"start": {"H264": [1.37, 1.14, 0.19], "O135": [-0.86, 0.1, 0.17], "Hf146": [0.21, 0.66, 1.87], "Hf164": [-0.36, 1.31, -1.49], "O212": [1.38, -1.16, 1.11], "O219": [-1.1, -0.6, -2.19], "Hf181": [2.43, -0.51, -0.58], "Hf149": [-1.94, -1.56, -0.66], "O233": [1.48, 0.21, -2.17], "O184": [-0.62, 2.76, -0.08], "O187": [-0.62, -2.87, -0.02], "O133": [-0.77, -0.94, 2.82], "O237": [3.07, 0.54, 2.09], "O211": [-1.46, 1.61, 2.51], "O114": [-2.9, -1.04, 1.19], "O251": [1.73, -2.33, -1.57], "O224": [1.2, 2.86, 1.98], "Hf144": [0.63, -3.38, 1.5], "O258": [3.68, 1.11, -0.39], "O77": [0.48, 2.86, -2.62], "Hf152": [2.93, -1.49, 2.51], "O108": [1.16, 0.44, 3.77], "Hf178": [3.0, 2.49, 0.96], "O136": [0.52, 0.83, -4.26], "O194": [2.01, 3.69, -0.42], "O82": [4.15, -1.64, -0.37], "O186": [1.34, -2.49, 3.49], "O247": [2.76, -3.27, 1.33], "Hf159": [3.24, -3.57, -0.89], "O227": [-3.75, -3.27, 1.59], "Hf158": [2.26, 4.05, -2.43], "Hf165": [-4.92, -1.8, 0.7], "Hf179": [3.2, 1.21, 4.1], "O210": [2.28, 2.64, -5.35], "O196": [3.69, -5.47, -1.72], "O198": [3.23, 0.74, 7.03], "Hf150": [4.75, -4.62, -3.85], "Zn37": [2.4, 1.65, -7.27], "O223": [-1.21, -1.99, 8.39], "Zn60": [-1.42, -0.55, 10.04], "O74": [-0.75, 1.2, 11.74]}, "top, those over 0.1 Å from the start": {"H264": [0.0, 0.0, 0.0], "O135": [-1.03, 0.05, 0.25], "Hf146": [0.39, 0.66, 1.95], "Hf164": [-0.22, 1.33, -1.6], "O212": [1.26, -1.38, 1.11], "O219": [-0.96, -0.66, -2.12], "Hf181": [2.46, -0.25, -0.4], "Hf149": [-1.99, -1.68, -0.73], "O233": [1.68, 0.14, -2.2], "O187": [-0.7, -2.94, -0.01], "O237": [2.68, 0.47, 1.68], "O251": [1.53, -2.6, -1.81], "O258": [3.71, 1.29, -0.41], "Hf152": [2.92, -1.52, 2.39], "O108": [1.28, 0.46, 3.86], "Hf178": [3.08, 2.63, 1.04], "O136": [0.5, 0.79, -4.13], "O82": [3.97, -1.66, -0.14], "O186": [1.42, -2.48, 3.57], "O247": [2.75, -3.41, 1.42], "Hf179": [3.29, 1.18, 4.51], "O198": [3.26, 0.79, 6.72], "Hf150": [4.72, -4.58, -3.74]}, "end, those over 0.1 Å from the start": {"H264": [0.51, -1.21, 0.66], "O135": [0.58, 0.61, 0.2], "Hf146": [0.42, 0.95, 2.23], "O212": [1.31, -1.75, 0.76], "O219": [-0.99, -0.74, -1.81], "Hf181": [2.46, -0.16, -0.32], "Hf149": [-2.16, -1.96, -0.73], "O233": [1.68, 0.07, -2.14], "O184": [-0.77, 2.72, -0.06], "O187": [-0.73, -3.1, -0.02], "O133": [-0.53, -0.79, 2.86], "O237": [2.46, 0.18, 1.81], "O211": [-1.44, 1.72, 2.51], "O114": [-2.35, -0.75, 1.0], "O251": [1.46, -2.74, -1.92], "Hf144": [0.58, -3.62, 1.43], "O258": [3.71, 1.34, -0.08], "O77": [0.45, 2.88, -2.47], "Hf152": [2.9, -1.68, 2.44], "O108": [1.29, 0.61, 4.07], "Hf178": [3.16, 2.93, 1.07], "O136": [0.35, 0.82, -3.95], "O82": [3.87, -1.64, -0.2], "O247": [2.75, -3.52, 1.38], "Hf159": [3.07, -3.57, -0.94], "O227": [-3.5, -3.01, 1.27], "Hf158": [2.33, 4.02, -2.54], "Hf165": [-5.14, -1.93, 0.56], "Hf179": [3.36, 1.16, 4.55], "O210": [2.02, 3.05, -4.63], "O196": [3.62, -5.47, -1.55], "O198": [3.3, 0.77, 6.69], "Hf150": [4.82, -4.4, -3.94], "Zn37": [2.36, 1.61, -7.37], "Zn60": [-1.39, -0.42, 10.27]}}, "other_routes_in_r²SCAN": ["Its end relaxed to the start's bonds, or most of the way.", "Its top lies 0.46 eV over the given one's."], "run_times": ["r²SCAN relaxation in our DFT code (263 atoms): 108 s on 16 vCPUs (AMD EPYC).", "r²SCAN single point with a search for lower states in our DFT code, 5 runs (263 atoms): 173 to 959 s each on 32 vCPUs (AMD EPYC).", "sketches of the reaction's routes from a model of springs: 5 s on 2 vCPUs (AMD EPYC).", "searches for saddles and their ends with a learned potential, and not DFT (263 atoms): 59 s on one shared H100.", "r²SCAN single point in our DFT code, 4 runs (263 atoms): 70 to 106 s each on 16 vCPUs (AMD EPYC, Intel Xeon).", "r²SCAN relaxation of a reaction's end in our DFT code, 8 runs (263 atoms): 161 to 670 s each on 16 vCPUs (AMD EPYC, Intel Xeon).", "r²SCAN elastic band in our DFT code, 3 runs (263 atoms): 1,227 to 1,973 s each on 32 vCPUs (AMD EPYC, Intel Xeon).", "HSE06 single point with a search for lower states in our DFT code, 6 runs (263 atoms): 58 to 136 s each on one H200.", "HSE06 relaxation in our DFT code (263 atoms): 42 s on one H200.", "HSE06 single point with a search for lower states in our DFT code (263 atoms): 1,211 s on 32 vCPUs (AMD EPYC).", "HSE06 relaxation of a reaction's end in our DFT code, 2 runs (263 atoms): 20 to 22 s each on one H200.", "HSE06 elastic band in our DFT code (263 atoms): 448 s on one H200.", "HISS single point with a search for lower states in our DFT code, 4 runs (263 atoms): 76 to 115 s each on one H200.", "HISS single point with a search for lower states in our DFT code (263 atoms): 1,617 s on 32 vCPUs (AMD EPYC).", "r²SCAN displacements of hydrogen in our DFT code, 3 runs (263 atoms): 236 to 417 s each on 16 vCPUs (AMD EPYC)."]}